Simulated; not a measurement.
{"formula": "KMnCrCl6", "space_group": "P-31c", "property": "Bader charges", "method": {"name": "r²SCAN+U+rVV10 (U = 1.7 eV on Mn and 1 eV on Cr), with Bader's analysis of the density", "program": "our DFT code", "known_error": "In our tests on over 100 crystals, our DFT code's and VASP's mean charges of an element differed by 0.01 e in the median, and by about 0.3 e at most, in perchlorates, where our DFT code's match a calculation with all the electrons."}, "notes": ["A Bader charge is not an oxidation state: in a salt it's usually smaller, and in an alloy it also counts how the atoms share the space.", "Our own script averages the atoms' charges, and gives any maximum of the density on a bond between two like atoms of a non-metal or metalloid to those atoms.", "The remaining notes are on the crystal's structure and ground state.", "In our tests on five chlorides and bromides, the gap in r²SCAN with a U was up to 1.5 eV too narrow.", "r²SCAN+U+rVV10 can choose the wrong magnetic order, or give one to a crystal that really has none."], "caution": "The crystal's structure or ground state is in some doubt; see the notes after the results.", "structure": {"cell": {"a": 6.36, "c": 13.467}, "sites": [["K", "2b", 0, 0, 0], ["Mn", "2c", "1/3", "2/3", 0.25], ["Cr", "2d", "2/3", "1/3", 0.25], ["Cl", "12i", 0.0201, 0.377, 0.6479]], "relaxed_in": "r²SCAN+U+rVV10 (U = 1.7 eV on Mn and 1 eV on Cr)", "starting_structure": "a calculated one from the Alexandria database"}, "values": {"mean_charges_e": {"K": 0.88, "Mn": 1.46, "Cr": 1.68, "Cl": -0.67}, "mean_basin_volumes_Å3": {"K": 21.6, "Mn": 11.3, "Cr": 9.1, "Cl": 31.2}}, "ground_state": {"method": "r²SCAN+U+rVV10", "program": "our DFT code", "energy_above_hull_meV_per_atom": 18, "magnetic_order": "ferromagnetic", "kind_of_order_is_decided_in_this_method": false}, "notes_on_the_results": {"notes": ["The basins leave out 3% of the cell, where the density is under 0.001 electrons per bohr³.", "The remaining notes are on the crystal's structure and ground state.", "The magnetic order is undecided, since the lowest states are too close to rank with confidence."]}, "run_times": {"this_property": ["Our DFT code, r²SCAN+U+rVV10 single point with Bader charges (18 atoms, 96 k-points, spin-polarised): 39 s on 16 vCPUs (Intel Xeon)."]}}